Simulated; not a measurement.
{"formula": "TlMnF4", "space_group": "C2/c", "property": "infrared spectrum", "method": {"name": "r²SCAN+U (U = 1.7 eV on Mn), from the harmonic vibrations at Γ and the Born charges, with those charges from Berry phases, and with the electronic permittivity in HSE06", "program": "dft", "known_error": "In our tests of r²SCAN on 200 measured infrared and Raman lines of 41 crystals, half of the frequencies were within 1.6% and nine in ten within 7%, soft ones worst, but no intensity was compared with a measurement; none of those tests was on a magnet."}, "notes": ["By symmetry, the optical modes are 7Ag + 8Bg, seen in Raman spectra alone; and 9Au + 9Bu, seen in infrared spectra alone.", "Only a few kinds of bond are examined in naming a mode's motion, so it may also stretch others.", "The lines are at their harmonic, transverse frequencies. Stability away from Γ wasn't calculated. Intensities are areas, averaged over directions and for a mole of the formula as it's written. A relative one has the largest as 100, and is null where symmetry forbids the line. Brackets give the direction of the field that is absorbed. Only the main shares of the kinetic energy are given.", "The values leave out spin–orbit coupling.", "The remaining notes are on the crystal's structure and ground state.", "In our tests on five chlorides and bromides, the gap in r²SCAN with a U was up to 1.5 eV too narrow. We have tested no fluoride, whose gap may be several eV too narrow.", "r²SCAN+U can choose the wrong magnetic order, or give one to a crystal that really has none."], "caution": "Some of these results are doubtful; see the notes after them.", "structure": {"cell": {"a": 13.368, "b": 5.402, "c": 5.414, "beta": 111.93}, "sites": [["Tl", "4e", 0, 0.229, 0.25], ["Mn", "4c", 0.25, 0.25, 0], ["F", "8f", 0.1098, 0.3537, 0.9089], ["F", "8f", 0.2082, 0.0686, 0.6826]], "relaxed_in": "r²SCAN+U (U = 1.7 eV on Mn)", "starting_structure": "a calculated one from the Materials Project"}, "values": {"infrared_active_lines": 18, "strongest_line_cm-1": 574, "its_intensity_km_per_mol": 616, "total_intensity_km_per_mol": 1885, "highest_polar_longitudinal_frequency_cm-1": 674, "lines": [{"frequency_cm-1": 29, "symmetry": "Bg", "relative_intensity": null, "raman_active": true, "kinetic_energy": "Tl 98%"}, {"frequency_cm-1": 37, "symmetry": "Bu (⊥ b)", "relative_intensity": 5, "raman_active": false, "kinetic_energy": "Tl 39%, F 37%, Mn 25%"}, {"frequency_cm-1": 52, "symmetry": "Bg", "relative_intensity": null, "raman_active": true, "kinetic_energy": "Tl 100%"}, {"frequency_cm-1": 59, "symmetry": "Ag", "relative_intensity": null, "raman_active": true, "kinetic_energy": "Tl 78%, F 22%"}, {"frequency_cm-1": 63, "symmetry": "Au (∥ b)", "relative_intensity": 6, "raman_active": false, "kinetic_energy": "Tl 38%, F 36%, Mn 26%"}, {"frequency_cm-1": 73, "symmetry": "Bu (⊥ b)", "relative_intensity": 11, "raman_active": false, "kinetic_energy": "F 44%, Tl 38%, Mn 18%"}, {"frequency_cm-1": 84, "symmetry": "Ag", "relative_intensity": null, "raman_active": true, "kinetic_energy": "F 80%, Tl 20%"}, {"frequency_cm-1": 98, "symmetry": "Bg", "relative_intensity": null, "raman_active": true, "kinetic_energy": "F 99%"}, {"frequency_cm-1": 115, "symmetry": "Ag", "relative_intensity": null, "raman_active": true, "kinetic_energy": "F 98%"}, {"frequency_cm-1": 142, "symmetry": "Au (∥ b)", "relative_intensity": 0, "raman_active": false, "kinetic_energy": "F 63%, Mn 36%"}, {"frequency_cm-1": 154, "symmetry": "Bg", "relative_intensity": null, "raman_active": true, "kinetic_energy": "F 100%"}, {"frequency_cm-1": 155, "symmetry": "Bu (⊥ b)", "relative_intensity": 0, "raman_active": false, "kinetic_energy": "F 94%"}, {"frequency_cm-1": 169, "symmetry": "Ag", "relative_intensity": null, "raman_active": true, "kinetic_energy": "F 100%"}, {"frequency_cm-1": 171, "symmetry": "Au (∥ b)", "relative_intensity": 0, "raman_active": false, "kinetic_energy": "F 79%, Mn 20%"}, {"frequency_cm-1": 184, "symmetry": "Au (∥ b)", "relative_intensity": 0, "raman_active": false, "kinetic_energy": "F 86%"}, {"frequency_cm-1": 187, "symmetry": "Bu (⊥ b)", "relative_intensity": 4, "raman_active": false, "kinetic_energy": "F 70%, Mn 30%"}, {"frequency_cm-1": 218, "symmetry": "Bg", "relative_intensity": null, "raman_active": true, "kinetic_energy": "F 100%"}, {"frequency_cm-1": 235, "symmetry": "Au (∥ b)", "relative_intensity": 39, "raman_active": false, "kinetic_energy": "Mn 51%, F 49%"}, {"frequency_cm-1": 243, "symmetry": "Bu (⊥ b)", "relative_intensity": 28, "raman_active": false, "kinetic_energy": "F 59%, Mn 41%"}, {"frequency_cm-1": 259, "symmetry": "Au (∥ b)", "relative_intensity": 0, "raman_active": false, "kinetic_energy": "F 86%"}, {"frequency_cm-1": 264, "symmetry": "Bu (⊥ b)", "relative_intensity": 0, "raman_active": false, "kinetic_energy": "F 67%, Mn 33%"}, {"frequency_cm-1": 275, "symmetry": "Ag", "relative_intensity": null, "raman_active": true, "kinetic_energy": "F 100%"}, {"frequency_cm-1": 276, "symmetry": "Bg", "relative_intensity": null, "raman_active": true, "kinetic_energy": "F 100%"}, {"frequency_cm-1": 309, "symmetry": "Au (∥ b)", "relative_intensity": 3, "raman_active": false, "kinetic_energy": "F 59%, Mn 41%", "motion": "stretches Mn–F"}, {"frequency_cm-1": 310, "symmetry": "Bu (⊥ b)", "relative_intensity": 3, "raman_active": false, "kinetic_energy": "F 73%, Mn 26%", "motion": "stretches Mn–F"}, {"frequency_cm-1": 385, "symmetry": "Ag", "relative_intensity": null, "raman_active": true, "kinetic_energy": "F 100%", "motion": "stretches Mn–F"}, {"frequency_cm-1": 405, "symmetry": "Bg", "relative_intensity": null, "raman_active": true, "kinetic_energy": "F 100%", "motion": "stretches Mn–F"}, {"frequency_cm-1": 527, "symmetry": "Ag", "relative_intensity": null, "raman_active": true, "kinetic_energy": "F 100%", "motion": "stretches Mn–F"}, {"frequency_cm-1": 538, "symmetry": "Bu (⊥ b)", "relative_intensity": 66, "raman_active": false, "kinetic_energy": "F 58%, Mn 42%", "motion": "stretches Mn–F"}, {"frequency_cm-1": 543, "symmetry": "Bg", "relative_intensity": null, "raman_active": true, "kinetic_energy": "F 100%", "motion": "stretches Mn–F"}, {"frequency_cm-1": 543, "symmetry": "Au (∥ b)", "relative_intensity": 26, "raman_active": false, "kinetic_energy": "F 61%, Mn 39%", "motion": "stretches Mn–F"}, {"frequency_cm-1": 574, "symmetry": "Bu (⊥ b)", "relative_intensity": 100, "raman_active": false, "kinetic_energy": "F 53%, Mn 47%", "motion": "stretches Mn–F"}, {"frequency_cm-1": 589, "symmetry": "Au (∥ b)", "relative_intensity": 13, "raman_active": false, "kinetic_energy": "F 58%, Mn 42%", "motion": "stretches Mn–F"}]}, "ground_state": {"method": "r²SCAN+U", "program": "dft", "energy_above_hull_meV_per_atom": 0, "magnetic_order": "ferromagnetic", "kind_of_order_is_decided_in_this_method": false}, "notes_on_the_results": {"notes": ["The field's k-mesh was a little too coarse. So HSE06's response is corrected by half of the change that PBEsol+U shows from that mesh to a converged one, since HSE06's electronic permittivity changed by about that share in our tests. Uncorrected, the mean electronic permittivity is 3.00. In our tests HSE06's electronic permittivity was 5% below the measured one in MnO, and 7 to 25% below PBEsol+U's in four oxides.", "The Born charges, as means over directions and each element's atoms, are 1.80 for Tl, 3.32 for Mn and −1.28 for F. A line's dipole needn't follow from the mean Born charges, since their principal values run from −2.17 to −0.71 for F.", "The remaining notes are on the crystal's structure and ground state.", "The magnetic order is undecided, since the lowest states are too close to rank with confidence.", "The gap depends on the order: in r²SCAN+U and on the same k-points, another state, with opposed spins and no net moment, has a gap that is 0.13 eV wider."]}, "run_times": {"this_property": ["r²SCAN+U finite-difference Γ-point phonons with their ground state (12 atoms, 75 k-points, spin-polarised): 11 min on 4 vCPUs (AMD EPYC 9R45).", "r²SCAN+U single point with Berry-phase polarisation, 10 runs (12 atoms, 6×6×6 k-mesh, spin-polarised): 1.8 to 10 min each on 4 vCPUs, summing to 50 min.", "r²SCAN+U single point with Berry-phase polarisation, 9 runs (12 atoms, 6×6×6 k-mesh, spin-polarised): 51 s to 1.9 min each on 16 vCPUs, summing to 11 min.", "HSE06 single point (12 atoms, 30 k-points, spin-polarised): 57 s on 16 vCPUs (AMD EPYC).", "HSE06 DFPT permittivity and Born charges with their ground state (12 atoms, 30 k-points, spin-polarised): 14 min on 16 vCPUs (Intel Xeon).", "PBEsol+U single point, 5 runs (12 atoms, spin-polarised): from 5 s (32 k-points, light settings) to 20 s (60 k-points) on 4 vCPUs, summing to 59 s.", "PBEsol+U search for the lowest filling of the orbitals, 2 runs (12 atoms, 16 k-points, spin-polarised, light settings): 3 to 5 s each on 4 vCPUs.", "PBEsol+U single point with band energies, 2 runs (12 atoms, 200 k-points, spin-polarised): 22 s (bands at 45 k-points) and 28 s (bands at 88 k-points) on 4 vCPUs (Intel Xeon 6975P-C).", "PBEsol+U single point with band energies (12 atoms, 200 k-points, bands at 30 k-points, spin-polarised): 3 s on one H100 GPU.", "PBEsol+U DFPT permittivity and Born charges with their ground state (12 atoms, 30 k-points, spin-polarised): 98 s on 4 vCPUs (Intel Xeon 6975P-C).", "PBEsol+U DFPT permittivity and Born charges with their ground state (12 atoms, 75 k-points, 144-point k-mesh for the field's response in a reduced basis, 288-point k-mesh for the sum of the electric susceptibility, spin-polarised): 91 s on 16 vCPUs (AMD EPYC).", "Together these used 12 vCPU-hours and 3 s of an H100."]}}